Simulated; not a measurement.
{"series": "Guests put into the same voids of amorphous Ta₃₆Si₁₄N₅₀, in which only the guest changes", "guest": "Ge", "host": "amorphous Ta₃₆Si₁₄N₅₀", "what": "One extra Ge atom, put in turn into each cell's roomiest void and the roomiest that lies 4.5 Å or more from that, and the lowest way that was found out of the place in which it comes to rest. That can be the site of a host atom, which it has pushed away. These are single hops, often uphill or with neighbours moving too, and not a path across the film.", "method": "Plane-wave PAW DFT in our DFT code, in neutral cells at the host's own lattice, with a Gaussian smearing of 0.1 eV and no vibrational terms. r²SCAN relaxed the atoms to about 0.025 eV/Å, and ran climbing-image elastic bands to 0.06, at the one k-point (¼, ¼, ¼) and without the program's default test that a top has only one unstable direction. Its energies are single points with a search for lower electronic states, on a shifted 2×2×2 mesh, with a smooth cutoff centred on 510 eV, and are extrapolated to no smearing. PBEsol and RPBE have the same structures, scaled to the host's volume in that functional, with no relaxation or search of their own, so a very low barrier can come out negative. They start from r²SCAN's state, or for a foreign guest from V to Ni afresh, with a moment on it.", "search": "The learned potential PET-MAD-S 1.6 let the guest fall, up to six times, to any lower state that it found within 2 Å or behind a barrier under 0.3 eV. It then pulled it in up to 16 directions until it rested in a well 2 Å or more away, and relaxed up to six of those paths. r²SCAN ran up to four of the lowest. From r²SCAN's start, another learned potential then made bands to up to 32 points around the guest, and r²SCAN ran up to three of the lowest. Where r²SCAN met a lower start, both searches proposed again from there, for up to six rounds in all. r²SCAN's lowest band from the last start that moves the guest 1.8 Å or more is given, with any that ends in a well preferred.", "definitions": "The solution energy is the cell's with the guest, less the host's and that of an atom of the guest's element. Where the host relaxed to a lower state once the guest was taken out, that state is the reference (host_settled_by_eV). The barrier is the path's top over its start, and the top over the element is the sum of those two. Any settling of the glass along the path counts in its top and end. An element's reference is its crystal, relaxed in each functional: diamond-type Ge. A rate is (kT/h) exp(−barrier/kT), with that prefactor assumed, for a guest that is already at the start. It ignores the hop back, and so is no rate of diffusion. Neighbours lie within 0.45 Å of the sum of the two covalent radii. Charges and volumes are Bader's, and are null where the program warned of unstable basins at or beside the guest, and for Be, whose charges proved erratic. Moments are Hirshfeld's, and in a host that is otherwise no magnet a small one on the cell alone may be an artefact. atoms_near lists those within 3.6 Å of the guest, by their x, y and z from it in Å. band is at the one k-point, and gives each image's distance of the guest from its start in Å, and its energy in eV. Of the other bands, an unfinished one was usually stopped as too high, so its top is no saddle, and one to no well ends under 0.05 eV below its top. band's_warnings are the program's own codes. estimated_change_at_a_relaxed_volume_eV comes from the pressures and the bulk modulus, and isn't included in any value.", "lab_check": "This missed its check. It rests on three loose measurements of Cu's activation energy, with a mark of 25% on average. The last probably includes the energy of solution, and our mean top over the element is 58% under it. We found no value that we could use for amorphous Ta–N, Ta–Si–N, Ti–Si–N, W–N or a carbide. In 32 scored cases in metallic glasses the same barrier was on average 53% off, and too low in all. So these single hops' barriers and rates shouldn't be taken for those of long-range diffusion. No solution energy was checked.", "known_errors": "Sites differ, so in nitrides and carbides a case's mean solution energy has a standard error of about 0.24 eV (34% of its typical size), and its mean barrier one of 0.23 eV (18%). In other hosts those are 0.16 eV (26%) and 0.18 eV (16%). A missed path leaves a barrier too high, and a missed site leaves a solution energy too high and usually its barrier too low. A settling of the glass that no run exposed counts as binding, and leaves a solution energy too low. The later rounds of the search lowered the first round's top by over 0.1 eV in 161 of 791 voids. In 5% of hops the motion across the top is chiefly the host's, so the barrier of the guest's own step may differ. In 15 cases, a search twice as hard from another seed moved 90 solution energies by a mean of 0.24 eV (31% of their mean size): 22 down and 14 up by over 0.1 eV, and at worst by 2.0. It moved 88 barriers by a mean of 0.29 eV (22% of their mean size): 22 down and 24 up by over 0.1 eV, and at worst by 2.5. It moved those 15 cases' mean barriers by a mean of 0.16 eV (12% of their mean size). Going from the one k-point to the mesh moved 1309 barriers of voids and vacancies by a mean of 0.05 eV (5% of their mean size), and a 3×3×3 mesh then moved 16 voids' barriers by a mean of 0.02 eV (1% of their mean size). VASP's r²SCAN, on the same structures, differed from 23 barriers by a mean of 0.005 eV (0.5% of their mean size). The test of a top's order left 13 voids' barriers unchanged, 12 of them in metallic glasses. Three more, in trial cells of nitrides, gave no comparison, as the repeat found a lower start. No larger cell was tried.", "the_host": {"cells": "3 periodic cells with no surface, chosen from four or five for a low energy and no strong Bragg peak, though so small a cell can be partly ordered or demixed. Learned potentials quenched them from the melt (NEP89, under 1 GPa, at about 500 K/ps; PET-MAD-S 1.6 at about 200 K/ps), with springs to keep hot anions from pairing. The learned PET-MAD-S 1.6 annealed each briefly and kept whichever of 320 or more local disturbances, swaps of unlike atoms among them, lowered it, and r²SCAN relaxed it to about zero stress. Such a glass can still settle further, and a deposited film can be more porous, less pure or crystalline.", "atoms_in_a_cell": {"N": 56, "Si": 16, "Ta": 40}, "in_r²SCAN_without_spin": {"density_g_cm3": 10.23, "one_cell's_rough_bulk_modulus_GPa": 190, "states_at_the_Fermi_level_per_eV_and_atom": 0.2}}, "over_the_voids": {"solution_energy_eV": {"count": 6, "mean": {"r²SCAN": 1.28, "PBEsol": 0.7, "RPBE": 1.34}, "r²SCAN's_range": [0.81, 2.37], "r²SCAN's_standard_error": 0.25, "methods'_agreement_beyond_0.05_eV": {"on_each_member's_sign": {"agree": 6, "disagree": 0}, "on_each_pair's_order": {"agree": 11, "disagree": 2, "too_close_to_tell": 2}}}, "barrier_eV": {"count": 6, "mean": {"r²SCAN": 1.32, "PBEsol": 1.33, "RPBE": 1.19}, "r²SCAN's_range": [0.37, 2.22], "r²SCAN's_standard_error": 0.31, "methods'_agreement_beyond_0.05_eV": {"on_each_member's_sign": {"agree": 6, "disagree": 0}, "on_each_pair's_order": {"agree": 15, "disagree": 0}}}, "top_over_the_element_eV": {"count": 6, "mean": {"r²SCAN": 2.6, "PBEsol": 2.03, "RPBE": 2.53}, "r²SCAN's_range": [1.2, 4.28], "r²SCAN's_standard_error": 0.43, "methods'_agreement_beyond_0.05_eV": {"on_each_member's_sign": {"agree": 6, "disagree": 0}, "on_each_pair's_order": {"agree": 14, "disagree": 1}}}}, "voids": [{"cell": 1, "doubts": ["Some of these results are doubtful; see the notes after them."], "solution_energy_eV": {"r²SCAN": 1.36, "PBEsol": 0.78, "RPBE": 1.51}, "barrier_eV": {"r²SCAN": 0.54, "PBEsol": 0.39, "RPBE": 0.51}, "top_over_the_element_eV": {"r²SCAN": 1.9, "PBEsol": 1.17, "RPBE": 2.01}, "end_over_start_eV": {"r²SCAN": -1.28, "PBEsol": -0.88, "RPBE": -1.14}, "log10_of_the_hop's_rate_per_s": {"100 °C": {"r²SCAN": 5.6, "PBEsol": 7.6, "RPBE": 6.1, "spread": 2.0}, "400 °C": {"r²SCAN": 9.1, "PBEsol": 10.2, "RPBE": 9.4, "spread": 1.1}}, "host_settled_by_eV": {"r²SCAN": 0.47}, "in_r²SCAN": {"start's_distance_from_the_void_Å": 0.5, "at_the_start": {"neighbours": {"N": {"count": 1, "shortest_Å": 1.98, "mean_Å": 1.98}, "Ta": {"count": 5, "shortest_Å": 2.74, "mean_Å": 2.92}}, "charge_e": -0.05, "volume_Å³": 19.2, "moment_μB": 0.0, "atoms_near": "N -0.20 1.03 1.67; N 0.95 -0.07 -2.48; Ta -2.62 0.48 -0.65; Ta 1.13 2.34 0.91; Ta 1.36 -0.13 2.47; N -1.94 -0.99 -1.91; N 0.49 -2.67 -1.02; Si -1.85 1.18 1.94; Si 1.66 -1.61 -1.80; Ta -0.36 1.95 -2.37; N -2.69 -0.27 1.60; N -0.22 3.15 -0.46; Ta 3.17 0.48 -0.02; N 2.31 2.17 -0.88; N 2.99 -1.47 -0.72; N -2.55 2.23 0.71; Si -2.23 -1.91 1.84; N 3.03 -0.68 1.65; N -0.75 -2.29 2.59"}, "host_atoms_displaced_over_1_Å_at_the_start": {"N": 1}, "rise_in_the_cell's_pressure_on_insertion_GPa": 0.17, "estimated_change_at_a_relaxed_volume_eV": {"solution_energy": 0.0, "barrier": 0.0}, "at_the_top": {"neighbours": {"N": {"count": 1, "shortest_Å": 1.99, "mean_Å": 1.99}, "Si": {"count": 1, "shortest_Å": 2.46, "mean_Å": 2.46}, "Ta": {"count": 4, "shortest_Å": 2.72, "mean_Å": 2.99}}, "charge_e": -0.07, "volume_Å³": 19.4, "moment_μB": 0.0, "atoms_near": "N -0.21 1.40 1.41; Si -1.81 -1.30 1.03; N 0.47 -2.29 -1.28; Ta 1.46 0.35 2.27; Si 1.64 -1.23 -2.08; N 0.94 0.30 -2.78; Ta 1.09 2.69 0.58; Si -1.87 1.59 1.65; Ta -2.63 0.93 -1.00; N -1.93 -0.60 -2.18; N -2.74 0.12 1.36; N 2.96 -1.10 -0.97; Ta 3.20 0.86 -0.28; N 3.09 -0.26 1.41; N -1.37 -2.13 2.43; Ta -1.56 -2.45 -2.05; N -0.23 3.47 -0.78; N 2.29 2.52 -1.16"}, "moving_most_across_the_top": "N, 3.5 Å from the guest", "at_the_end": {"neighbours": {"N": {"count": 1, "shortest_Å": 2.03, "mean_Å": 2.03}, "Si": {"count": 1, "shortest_Å": 2.37, "mean_Å": 2.37}, "Ta": {"count": 3, "shortest_Å": 2.64, "mean_Å": 2.75}}, "charge_e": -0.04, "volume_Å³": 19.9, "moment_μB": 0.0}, "jump_Å": 3.19, "neighbours_left_behind": 5, "other_atoms_that_moved_over_1_Å": ["N 2.2"], "band": [[0.0, 0.0], [0.5], [0.8, -0.03], [1.8, 0.01], [2.4, -0.26], [2.9, -1.02], [3.2, -1.37]], "other_bands'_tops_eV": ["0.60", "0.60", "2.68 (unfinished)", "2.86 (unfinished)"], "moved_with_spin": false, "rise_in_the_cell's_pressure_from_start_to_top_GPa": 0.11}, "notes_on_the_results": {"doubts": ["The host settled by 0.5 eV around this guest, so its cell is no longer quite the one that other guests met."]}}, {"cell": 1, "solution_energy_eV": {"r²SCAN": 0.81, "PBEsol": 0.34, "RPBE": 0.91}, "barrier_eV": {"r²SCAN": 1.78, "PBEsol": 1.45, "RPBE": 1.64}, "top_over_the_element_eV": {"r²SCAN": 2.6, "PBEsol": 1.79, "RPBE": 2.55}, "end_over_start_eV": {"r²SCAN": 1.13, "PBEsol": 1.02, "RPBE": 1.05}, "log10_of_the_hop's_rate_per_s": {"100 °C": {"r²SCAN": -11.2, "PBEsol": -6.7, "RPBE": -9.3, "spread": 4.5}, "400 °C": {"r²SCAN": -0.2, "PBEsol": 2.3, "RPBE": 0.9, "spread": 2.5}}, "in_r²SCAN": {"start's_distance_from_the_void_Å": 1.0, "at_the_start": {"neighbours": {"N": {"count": 1, "shortest_Å": 1.91, "mean_Å": 1.91}, "Si": {"count": 1, "shortest_Å": 2.6, "mean_Å": 2.6}, "Ta": {"count": 5, "shortest_Å": 2.71, "mean_Å": 2.83}}, "charge_e": 0.02, "volume_Å³": 16.9, "moment_μB": 0.0, "atoms_near": "N -1.77 0.62 0.38; Si 0.56 1.08 -2.30; N 1.21 -0.70 -2.24; N 2.55 0.54 0.48; Ta -0.93 1.66 1.93; Ta 1.49 2.31 -0.07; Ta -0.22 -1.26 2.47; N -2.16 -1.26 -1.49; Ta -1.60 2.21 -1.00; Ta -0.44 -1.85 -2.33; Si -3.05 -0.27 -0.35; Si 2.57 -0.89 1.49; N 1.88 -2.46 1.16; N 1.64 -0.37 2.88; N -1.22 -2.77 1.49; N 0.17 2.93 -1.68; N 0.70 2.79 1.82; N -1.52 0.01 3.05; Ta 3.03 0.05 -1.60"}, "host_atoms_displaced_over_1_Å_at_the_start": {}, "rise_in_the_cell's_pressure_on_insertion_GPa": 1.0, "estimated_change_at_a_relaxed_volume_eV": {"solution_energy": -0.05, "barrier": 0.04}, "at_the_top": {"neighbours": {"N": {"count": 2, "shortest_Å": 1.86, "mean_Å": 1.93}, "Si": {"count": 1, "shortest_Å": 2.35, "mean_Å": 2.35}, "Ta": {"count": 5, "shortest_Å": 2.61, "mean_Å": 2.88}}, "charge_e": 0.39, "volume_Å³": 14.1, "moment_μB": 0.0, "atoms_near": "N -1.20 -0.62 1.28; N 1.00 -1.22 -1.22; Si 0.68 1.17 -1.93; Ta 1.51 2.05 0.57; Ta -1.63 2.07 -0.56; N 2.53 0.23 1.15; N -2.03 -1.70 -0.94; Si -2.74 -0.76 0.37; Ta -0.92 1.28 2.42; N 0.21 2.78 -1.14; Ta -0.43 -2.47 -1.79; Ta 2.98 -0.28 -0.89; N -3.32 0.83 -0.16; Ta -0.31 -1.59 3.03; Si 2.47 -1.20 2.12; N 0.66 2.42 2.49; N 1.66 -2.68 1.72"}, "moving_most_across_the_top": "Si, 2.4 Å from the guest", "at_the_end": {"neighbours": {"N": {"count": 1, "shortest_Å": 1.91, "mean_Å": 1.91}, "Si": {"count": 1, "shortest_Å": 2.58, "mean_Å": 2.58}, "Ta": {"count": 6, "shortest_Å": 2.63, "mean_Å": 2.8}}, "charge_e": -0.1, "volume_Å³": 17.4, "moment_μB": 0.0}, "jump_Å": 2.3, "neighbours_left_behind": 3, "other_atoms_that_moved_over_1_Å": ["Si 2.3"], "band": [[0.0, 0.0], [0.2, 1.04], [0.7, 1.85], [0.9, 1.78], [1.1, 1.41], [1.2, 1.47], [1.6, 1.82], [2.3, 1.19], [2.3, 1.23]], "band's_warnings": ["neb_end_point"], "other_bands'_tops_eV": ["2.22 (to no well)", "2.21 (unfinished)", "2.59 (unfinished)", "2.60 (unfinished)", "3.34 (unfinished)"], "moved_with_spin": false, "rise_in_the_cell's_pressure_from_start_to_top_GPa": -0.59}}, {"cell": 2, "doubts": ["Some of these results are doubtful; see the notes after them."], "solution_energy_eV": {"r²SCAN": 1.42, "PBEsol": 0.83, "RPBE": 1.48}, "barrier_eV": {"r²SCAN": 1.09, "PBEsol": 1.15, "RPBE": 0.92}, "top_over_the_element_eV": {"r²SCAN": 2.5, "PBEsol": 1.98, "RPBE": 2.39}, "end_over_start_eV": {"r²SCAN": 0.88, "PBEsol": 1.08, "RPBE": 0.69}, "log10_of_the_hop's_rate_per_s": {"100 °C": {"r²SCAN": -1.8, "PBEsol": -2.6, "RPBE": 0.5, "spread": 3.1}, "400 °C": {"r²SCAN": 5.0, "PBEsol": 4.6, "RPBE": 6.3, "spread": 1.7}}, "host_settled_by_eV": {"r²SCAN": 0.51}, "in_r²SCAN": {"start's_distance_from_the_void_Å": 0.3, "at_the_start": {"neighbours": {"N": {"count": 2, "shortest_Å": 1.93, "mean_Å": 2.02}, "Si": {"count": 1, "shortest_Å": 2.51, "mean_Å": 2.51}, "Ta": {"count": 5, "shortest_Å": 2.87, "mean_Å": 3.03}}, "charge_e": 0.67, "volume_Å³": 15.0, "moment_μB": 0.0, "atoms_near": "N 1.01 -0.15 1.64; N -1.54 -1.12 0.88; Si 1.09 -1.39 -1.79; N 1.96 1.66 -0.57; Ta -1.92 1.51 -1.52; Ta -0.20 -1.78 2.29; Ta 1.18 1.15 -2.53; N -2.36 1.87 0.44; N -0.53 -2.11 -2.20; Ta -2.18 -2.13 -0.71; N -0.22 2.71 -1.69; Ta 2.69 1.15 1.34; Si 3.09 -0.10 -1.00; N -0.72 0.62 -3.15; N -2.61 -0.48 -1.96; N 1.18 -2.87 1.14; N -0.62 2.28 2.51; Si -1.41 -0.95 -3.16"}, "host_atoms_displaced_over_1_Å_at_the_start": {"Si": 1}, "rise_in_the_cell's_pressure_on_insertion_GPa": 0.41, "estimated_change_at_a_relaxed_volume_eV": {"solution_energy": 0.0, "barrier": -0.04}, "at_the_top": {"neighbours": {"N": {"count": 1, "shortest_Å": 1.94, "mean_Å": 1.94}, "Si": {"count": 2, "shortest_Å": 2.35, "mean_Å": 2.37}, "Ta": {"count": 5, "shortest_Å": 2.79, "mean_Å": 2.93}}, "charge_e": null, "moment_μB": 0.0, "atoms_near": "N -0.17 0.82 1.75; Si -0.29 -0.50 -2.27; Si 1.94 0.90 -1.07; N -0.44 -1.91 1.52; Ta 1.30 -2.46 0.14; Ta 1.18 -0.78 2.50; Ta 1.37 2.20 1.30; Ta -1.69 -0.53 2.35; N 0.63 2.88 -0.53; N 2.84 -0.60 -1.12; Ta -0.10 2.05 -2.41; N -1.92 -1.13 -2.25; N -3.06 -0.17 0.96; N 2.77 0.77 2.10"}, "moving_most_across_the_top": "Ta, 2.8 Å from the guest", "at_the_end": {"neighbours": {"N": {"count": 1, "shortest_Å": 2.06, "mean_Å": 2.06}, "Si": {"count": 2, "shortest_Å": 2.32, "mean_Å": 2.44}, "Ta": {"count": 4, "shortest_Å": 2.5, "mean_Å": 2.93}}, "charge_e": -0.24, "volume_Å³": 17.7, "moment_μB": 0.0}, "jump_Å": 2.76, "neighbours_left_behind": 6, "other_atoms_that_moved_over_1_Å": ["Ta 1.6"], "band": [[0.0, 0.0], [0.1, 0.01], [0.5, 0.31], [0.9, 0.37], [1.1, 0.6], [1.4, 0.77], [1.6, 1.02], [1.9, 0.79], [2.2, 0.68], [2.5, 0.85], [2.8, 0.82]], "band's_warnings": ["neb_end_point"], "other_bands'_tops_eV": ["3.08", "1.51 (unfinished)", "1.60 (unfinished)"], "proposed_paths_that_gave_no_band": 1, "moved_with_spin": false, "rise_in_the_cell's_pressure_from_start_to_top_GPa": 1.31}, "notes_on_the_results": {"doubts": ["The host settled by 0.5 eV around this guest, so its cell is no longer quite the one that other guests met."]}}, {"cell": 2, "solution_energy_eV": {"r²SCAN": 2.37, "PBEsol": 1.59, "RPBE": 2.27}, "barrier_eV": {"r²SCAN": 1.91, "PBEsol": 2.3, "RPBE": 1.75}, "top_over_the_element_eV": {"r²SCAN": 4.28, "PBEsol": 3.89, "RPBE": 4.02}, "end_over_start_eV": {"r²SCAN": 1.85, "PBEsol": 2.17, "RPBE": 1.6}, "log10_of_the_hop's_rate_per_s": {"100 °C": {"r²SCAN": -12.8, "PBEsol": -18.2, "RPBE": -10.7, "spread": 7.5}, "400 °C": {"r²SCAN": -1.1, "PBEsol": -4.1, "RPBE": 0.1, "spread": 4.2}}, "in_r²SCAN": {"start's_distance_from_the_void_Å": 0.5, "at_the_start": {"neighbours": {"N": {"count": 2, "shortest_Å": 2.07, "mean_Å": 2.1}, "Ta": {"count": 6, "shortest_Å": 2.57, "mean_Å": 2.93}}, "charge_e": 0.41, "volume_Å³": 14.7, "moment_μB": 0.0, "atoms_near": "N 1.18 -1.59 0.58; N 0.29 0.51 2.05; Ta 2.23 0.48 1.19; N 0.86 -0.94 -2.28; Ta -2.60 -0.80 -0.17; N -1.26 2.30 -0.92; N 1.58 2.35 0.50; N -1.74 -1.75 1.61; N -1.56 -2.11 -1.35; Ta -0.50 -2.95 0.22; Ta -1.74 0.16 2.44; Si -0.80 -1.21 -2.68; Ta 0.95 2.57 -1.50; Ta 2.09 -2.02 -1.22; N -2.16 -0.02 -2.37; N -1.86 2.21 1.81; Si -2.54 2.27 0.24; Si -1.66 1.64 -2.50; N -0.06 1.59 -3.07; Ta 0.18 2.79 2.03; Si 3.24 0.54 -1.27"}, "host_atoms_displaced_over_1_Å_at_the_start": {}, "rise_in_the_cell's_pressure_on_insertion_GPa": 0.97, "estimated_change_at_a_relaxed_volume_eV": {"solution_energy": -0.03, "barrier": -0.29}, "at_the_top": {"neighbours": {"Ta": {"count": 5, "shortest_Å": 2.34, "mean_Å": 2.6}}, "charge_e": -0.47, "volume_Å³": 18.0, "moment_μB": 0.0, "atoms_near": "Ta -0.68 1.70 1.46; N 1.39 1.71 0.95; Ta 0.78 -1.98 -1.19; N -1.02 -2.17 0.70; Ta -1.72 0.39 -1.82; N 2.56 -0.41 -0.55; Ta 0.01 -1.50 2.34; N -0.21 -0.85 -2.66; Ta -2.61 -0.81 1.03; N -2.66 1.28 1.06; Si 1.76 0.78 2.52; N 2.04 -0.97 2.33; N -3.06 -0.77 -1.04; N 1.66 -3.14 0.38; Ta 3.21 1.60 0.01"}, "moving_most_across_the_top": "the guest", "at_the_end": {"neighbours": {"N": {"count": 1, "shortest_Å": 2.15, "mean_Å": 2.15}, "Ta": {"count": 5, "shortest_Å": 2.41, "mean_Å": 2.53}}, "charge_e": -0.51, "volume_Å³": 17.2, "moment_μB": 0.0}, "jump_Å": 2.54, "neighbours_left_behind": 5, "other_atoms_that_moved_over_1_Å": ["N 1.8"], "band": [[0.0, 0.0], [0.0, 0.18], [0.1, 0.57], [0.2, 1.42], [0.2, 1.15], [0.3, 1.19], [1.0, 1.83], [2.0, 1.95], [2.5, 1.79], [2.5, 1.83]], "band's_warnings": ["neb_end_point"], "other_bands'_tops_eV": ["2.08", "2.08", "2.20", "2.20", "2.20 (unfinished)", "3.11 (unfinished)"], "moved_with_spin": false, "rise_in_the_cell's_pressure_from_start_to_top_GPa": 2.7}}, {"cell": 3, "doubts": ["Some of these results are doubtful; see the notes after them."], "solution_energy_eV": {"r²SCAN": 0.88, "PBEsol": 0.26, "RPBE": 0.98}, "barrier_eV": {"r²SCAN": 2.22, "PBEsol": 2.47, "RPBE": 2.0}, "top_over_the_element_eV": {"r²SCAN": 3.1, "PBEsol": 2.73, "RPBE": 2.98}, "end_over_start_eV": {"r²SCAN": 1.1, "PBEsol": 1.27, "RPBE": 0.84}, "log10_of_the_hop's_rate_per_s": {"100 °C": {"r²SCAN": -17.1, "PBEsol": -20.4, "RPBE": -14.2, "spread": 6.2}, "400 °C": {"r²SCAN": -3.5, "PBEsol": -5.3, "RPBE": -1.9, "spread": 3.4}}, "in_r²SCAN": {"start's_distance_from_the_void_Å": 0.5, "at_the_start": {"neighbours": {"N": {"count": 2, "shortest_Å": 1.91, "mean_Å": 2.02}, "Si": {"count": 1, "shortest_Å": 2.47, "mean_Å": 2.47}, "Ta": {"count": 4, "shortest_Å": 2.7, "mean_Å": 2.93}}, "charge_e": 0.43, "volume_Å³": 15.4, "moment_μB": 0.0, "cell's_moment_μB": 0.7, "atoms_near": "N 0.50 1.60 0.90; N -0.55 0.86 -1.87; Si -1.63 -0.95 1.60; Ta 2.32 -1.34 -0.38; Ta 0.50 -0.71 -2.64; N -0.37 -0.61 2.82; Ta 1.56 0.53 2.49; N 1.06 -2.75 0.68; N 2.32 -0.34 -2.14; Si -0.40 -3.14 -0.28; N -0.97 -2.39 -1.86; Ta -1.77 2.37 -1.33; Si -3.29 0.46 -0.42"}, "host_atoms_displaced_over_1_Å_at_the_start": {"Ta": 1}, "estimated_change_at_a_relaxed_volume_eV": {"solution_energy": 0.0, "barrier": -0.06}, "at_the_top": {"neighbours": {"N": {"count": 1, "shortest_Å": 2.02, "mean_Å": 2.02}, "Si": {"count": 2, "shortest_Å": 2.33, "mean_Å": 2.36}, "Ta": {"count": 5, "shortest_Å": 2.56, "mean_Å": 2.83}}, "charge_e": -0.28, "volume_Å³": 17.5, "moment_μB": 0.0, "atoms_near": "N -1.47 -1.33 0.41; Si 1.18 0.09 2.00; Si -1.05 1.94 -0.92; Ta -0.64 -0.18 -2.47; Ta -1.28 -0.65 2.44; Ta 0.31 -2.62 1.15; Ta -1.20 2.14 1.53; Si 2.04 -1.97 -0.68; N 1.48 -1.18 -2.23; Ta -2.97 0.24 -0.35; N 2.00 1.57 1.90; N 1.67 1.80 -2.43; N -2.71 0.84 2.11; N -2.63 -0.67 -2.34"}, "moving_most_across_the_top": "N, 4.2 Å from the guest", "at_the_end": {"neighbours": {"N": {"count": 1, "shortest_Å": 2.0, "mean_Å": 2.0}, "Si": {"count": 2, "shortest_Å": 2.34, "mean_Å": 2.41}, "Ta": {"count": 5, "shortest_Å": 2.57, "mean_Å": 2.81}}, "charge_e": -0.34, "volume_Å³": 17.6, "moment_μB": 0.0}, "jump_Å": 2.83, "neighbours_left_behind": 6, "other_atoms_that_moved_over_1_Å": ["N 1.1"], "band": [[0.0, 0.0], [0.0, 0.11], [0.6, 0.69], [1.2, 0.81], [1.4, 1.38], [2.2, 2.07], [2.7, 2.01], [2.8, 2.15], [2.7, 1.62], [2.8, 1.12]], "other_bands'_tops_eV": ["2.74 (unfinished)", "4.80 (unfinished)", "2.73 (unfinished)"], "moved_with_spin": false, "rise_in_the_cell's_pressure_from_start_to_top_GPa": 1.89}, "notes_on_the_results": {"doubts": ["The motion across the top is chiefly that of other atoms, so the barrier of the hopping atom's own step may differ."]}}, {"cell": 3, "solution_energy_eV": {"r²SCAN": 0.83, "PBEsol": 0.4, "RPBE": 0.9}, "barrier_eV": {"r²SCAN": 0.37, "PBEsol": 0.2, "RPBE": 0.31}, "top_over_the_element_eV": {"r²SCAN": 1.2, "PBEsol": 0.6, "RPBE": 1.2}, "end_over_start_eV": {"r²SCAN": 0.12, "PBEsol": -0.09, "RPBE": -0.01}, "log10_of_the_hop's_rate_per_s": {"100 °C": {"r²SCAN": 8.0, "PBEsol": 10.3, "RPBE": 8.8, "spread": 2.3}, "400 °C": {"r²SCAN": 10.4, "PBEsol": 11.7, "RPBE": 10.9, "spread": 1.3}}, "host_settled_by_eV": {"r²SCAN": 0.27}, "in_r²SCAN": {"start's_distance_from_the_void_Å": 2.2, "at_the_start": {"neighbours": {"N": {"count": 1, "shortest_Å": 1.98, "mean_Å": 1.98}, "Ta": {"count": 5, "shortest_Å": 2.52, "mean_Å": 2.82}}, "charge_e": -0.04, "volume_Å³": 17.5, "moment_μB": 0.0, "atoms_near": "N -1.26 0.44 1.46; Ta 0.63 -1.11 -2.17; N 1.08 -0.85 2.17; Ta 0.16 1.73 -1.98; Ta 1.99 -1.79 0.74; N -2.01 1.47 -1.24; Si -0.28 -0.09 2.82; N -1.56 -2.23 1.04; Si -2.48 -0.84 1.38; Ta -2.23 -0.46 -2.01; Si 1.06 2.94 0.04; Ta -1.61 2.68 0.33; N -1.12 -2.26 -2.01; N 2.49 -1.71 -1.26; Si -1.42 -3.09 -0.47; N -3.45 -0.76 -0.06; N 2.65 2.22 0.89"}, "host_atoms_displaced_over_1_Å_at_the_start": {"N": 2}, "rise_in_the_cell's_pressure_on_insertion_GPa": 1.05, "estimated_change_at_a_relaxed_volume_eV": {"solution_energy": -0.06, "barrier": 0.03}, "at_the_top": {"neighbours": {"Ta": {"count": 5, "shortest_Å": 2.53, "mean_Å": 2.92}}, "charge_e": -0.34, "volume_Å³": 20.3, "moment_μB": 0.0, "atoms_near": "N -1.77 0.45 1.68; Ta -0.38 1.70 -1.83; Ta 1.44 -1.96 0.93; Ta 0.13 -1.69 -2.19; N 0.41 -1.29 2.48; N 1.92 -1.85 -1.10; Si 0.54 2.86 0.22; N -2.45 1.37 -1.07; Si -0.80 -0.18 2.97; N 2.15 2.14 1.10; N -2.08 -2.22 1.25; Ta -2.13 2.51 0.56; Ta -2.78 -0.54 -1.79; N -1.78 -2.34 -1.73; N 3.02 -0.62 1.53; Si -2.99 -0.82 1.55"}, "moving_most_across_the_top": "the guest", "at_the_end": {"neighbours": {"Si": {"count": 1, "shortest_Å": 2.71, "mean_Å": 2.71}, "Ta": {"count": 4, "shortest_Å": 2.49, "mean_Å": 2.76}}, "charge_e": -0.45, "volume_Å³": 20.7, "moment_μB": 0.0}, "jump_Å": 1.88, "neighbours_left_behind": 3, "other_atoms_that_moved_over_1_Å": [], "band": [[0.0, 0.0], [0.2, 0.2], [0.6, 0.36], [1.0, 0.26], [1.2, 0.2], [1.6, 0.17], [1.9, 0.14]], "other_bands'_tops_eV": ["3.17"], "moved_with_spin": false, "rise_in_the_cell's_pressure_from_start_to_top_GPa": -0.4}}], "run_times": ["a search for paths on the learned potential PET-MAD-S 1.6 (113 atoms): 3,369 s on 16 vCPUs (Intel Xeon).", "r²SCAN relaxations and elastic bands in our DFT code, for a guest in a void, 6 runs (113 atoms): 1,265 to 4,612 s each on 16 vCPUs (AMD EPYC 9755, Intel Xeon 6975P-C, Intel Xeon Platinum 8259CL).", "searches for saddles and their ends with a learned potential, and not DFT, 7 runs (113 atoms): 51 to 198 s each on one shared H100.", "r²SCAN relaxations and elastic bands in our DFT code, for a guest in a void, 10 runs (113 atoms): 35 to 151 s each on one H100.", "a search for paths on the learned potential PET-MAD-S 1.6, 3 runs (113 atoms): 2,412 to 2,706 s each on 4 vCPUs (AMD EPYC).", "searches for lower electronic states, and single points in r²SCAN, PBEsol and RPBE, in our DFT code, 10 runs (112 to 113 atoms): 37 to 146 s each on one H100.", "r²SCAN relaxation of an element's crystal in our DFT code (2 atoms): 7 s on 8 vCPUs (AMD EPYC).", "PBEsol relaxation of an element's crystal in our DFT code (2 atoms): 6 s on 8 vCPUs (AMD EPYC).", "RPBE relaxation of an element's crystal in our DFT code (2 atoms): 7 s on 8 vCPUs (AMD EPYC).", "searches for lower electronic states, and single points in r²SCAN, PBEsol and RPBE, in our DFT code, 2 runs (112 atoms): 42 to 57 s each on one H200."]}